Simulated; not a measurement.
{"formula": "Ti2B3", "space_group": "Cmcm", "property": "surface energy and work function", "of": {"face": "(1 1 0)", "termination": "Ti, with Ti at 0.43 Å and B at 0.85 Å beneath it as cut"}, "method": {"name": "r²SCAN on a slab", "program": "dft", "known_error": "In our r²SCAN tests, work functions were 0.2 eV too low on average and up to 0.7 (37 faces of 16 crystals), and five elements' mean surface energies within 21% of measurement; compounds' are untested."}, "notes": ["The surface stress is rough: in our test on one face of a metal, it went from 0.8 to 1.9 N/m with the mesh and the thickness.", "The cut breaks 61.7 Ti–B (2.33 to 2.42 Å) and 27.4 Ti–Ti (2.82 to 3.24 Å) bonds per nm², for the two new faces together.", "The slab is bare and stoichiometric. A learned potential (PET-OMat) chose its cut and starting positions, from which r²SCAN relaxed it. A reconstruction may have been missed, and no other thickness was tried."], "values": {"surface_energy_J_per_m2": 3.8, "work_function_eV": 3.98, "tensile_surface_stress_averaged_over_directions_N_per_m": 1.6, "outer_atoms_move_out_from_slab_middle_A": {"Ti": -0.16}}, "structure": {"cell": {"a": 3.24, "b": 18.99, "c": 3.031}, "sites": [["Ti", "4c", 0, 0.0689, 0.25], ["Ti", "4c", 0, 0.796, 0.25], ["B", "4c", 0, 0.3845, 0.25], ["B", "4c", 0, 0.4769, 0.25], ["B", "4c", 0, 0.6638, 0.25]], "relaxed_in": "r²SCAN", "starting_structure": "a calculated one, made by putting other elements into a structure from the Materials Project or the Crystallography Open Database and relaxing it with the learned potential PET-OMat", "slab": {"atoms": 40, "thickness_A": 12.8, "surface_cell": {"a": 3.03, "b": 9.63, "gamma": 90.0}}}, "ground_state": {"method": "r²SCAN", "program": "dft", "energy_above_hull_meV_per_atom": 1, "magnetic_order": "none"}, "run_times": {"this_property": ["The learned potential PET-OMat, first guess at the structure, which DFT may not use (10 atoms): 7 s on 4 vCPUs (AMD EPYC).", "The learned potential PET-OMat, screening and relaxations of candidate slabs, 3 runs (at most 112 atoms): from 35 s (1 face) to 3.0 min (14 faces) on 16 vCPUs (AMD EPYC), summing to 4.4 min.", "r²SCAN relaxation in a fixed cell, 3 runs (cell with vacuum): from 20 s (20 atoms, 144 k-points, 5 steps) to 28 s (40 atoms, 48 k-points, 6 steps) on 16 vCPUs (AMD EPYC), summing to 75 s.", "r²SCAN single point, 6 runs: from 13 s (10 atoms, 2,244 k-points) to 35 s (40 atoms, 108 k-points, cell with vacuum) on 16 vCPUs (AMD EPYC), summing to 2.2 min.", "Together these used 2.1 vCPU-hours.", "These runs were for 3 cuts of its faces together."]}}